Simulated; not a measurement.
{"formula": "Cs2CuH3", "space_group": "P6_3/mmc", "property": "spin–orbit splittings at the band edges", "method": {"name": "r²SCAN with spin–orbit coupling", "program": "dft", "known_error": "In our tests on 11 semiconductors with no atom heavier than tellurium, r²SCAN's split-off energies were typically 5% under the measured ones (in Carrier and Wei, arXiv:cond-mat/0403409), while its gaps are usually too narrow, and its spin splittings have had only one test against measurement (Sakano et al., arXiv:1205.3005)."}, "notes": ["The bands, and so the gap, were made self-consistent with spin–orbit coupling, with no atom moved.", "The crystal has an inversion, which with time reversal keeps every level twofold, so no band's spins are split.", "Coordinates of k are in the reciprocal axes of the conventional cell.", "The remaining notes are on the crystal's structure and ground state.", "The gap in r²SCAN+rVV10 is typically 20 to 30% too narrow, by our tests."], "caution": "The crystal's structure or ground state is in some doubt; see the notes after the results.", "values": {"r²SCAN_gap_without_the_coupling_eV": 2.08, "r²SCAN_gap_with_the_coupling_eV": 2.07, "valence_top_at": "K", "conduction_bottom_at": "near k = (0, 0, 0.37)", "valence_spin_splitting_meV": 0, "valence_spin_splitting_coefficient_α_eV_Å": 0, "conduction_spin_splitting_meV": 0, "conduction_spin_splitting_coefficient_α_eV_Å": 0}, "structure": {"cell": {"a": 6.658, "c": 7.39}, "sites": [["Cs", "2a", 0, 0, 0], ["Cs", "2c", "1/3", "2/3", 0.25], ["Cu", "2d", "1/3", "2/3", 0.75], ["H", "6h", 0.8041, 0.6082, 0.25]], "relaxed_in": "r²SCAN+rVV10", "starting_structure": "a calculated one, made by putting other elements into a structure from the Materials Project or the Crystallography Open Database and relaxing it with the learned potential PET-OMat"}, "ground_state": {"method": "r²SCAN+rVV10", "program": "dft", "energy_above_hull_meV_per_atom": 59, "magnetic_order": "none"}, "notes_on_the_results": {"notes": ["Without the coupling, neither edge is a threefold level that lies clear of the other bands, so no split-off energy is given.", "The remaining notes are on the crystal's structure and ground state.", "Another structure of this formula, one from Alexandria in space group C2/c, lies 14 meV per atom below the crystal."]}, "run_times": {"this_property": ["r²SCAN single point, 2 runs (12 atoms): 5 s (48 k-points) and 11 s (180 k-points) on 4 vCPUs.", "r²SCAN single point with band energies, 3 runs (12 atoms, 48 k-points): from 9 s (bands at 35 k-points) to 18 s (bands at 54 k-points) on 4 vCPUs, summing to 39 s.", "r²SCAN+SOC single point with band energies (12 atoms, 48 k-points, with a search for the band edges over many further k-points): 7 s on 16 vCPUs (Intel Xeon).", "Together these used 5.5 vCPU-minutes."]}}